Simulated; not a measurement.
{"formula": "SiPN3", "space_group": "P2_1", "property": "Seebeck coefficient against doping and temperature", "of": {"carriers": "holes"}, "method": {"name": "Boltzmann equation at a constant relaxation time, on HSE06's bands with spin–orbit coupling, as our own script fitted them to its levels and r²SCAN's", "program": "The DFT code and BoltzTraP2 26.3.1", "known_error": "In our only tests with gaps over 1 eV in r²SCAN, on three oxides and TiCoSb, whose gaps reach 2.2 eV, it fell short of all 14 measured coefficients, typically by a third."}, "notes": ["BoltzTraP2 interpolated the bands from 620 k-points that symmetry leaves distinct, and misses further points near the edges by about 1 meV.", "Each mass is that of one parabolic band with as many holes and the same conductivity or Seebeck coefficient.", "The values without an axis are for grains of all orientations side by side. In so low a symmetry the axes are the conductivity's principal ones, which are found anew at each doping and temperature.", "While one sign of carrier conducts, the coefficient depends on how the relaxation time changes with energy, and not on its length. The second set of values has scattering in proportion to the density of states, which in doped crystals missed measurements by more, nearly always falling short, and sometimes had the wrong sign.", "Doping only moves the Fermi level in the static crystal's bands, which is crude at 10²¹ per cm³. Phonon drag and polarons are left out, and whether the crystal can be so doped or so heated isn't calculated.", "The remaining notes are on the crystal's structure and ground state.", "The gap in r²SCAN is typically 20 to 30% too narrow, by our tests."], "caution": "Some of these results are doubtful; see the notes after them.", "structure": {"cell": {"a": 5.252, "b": 4.674, "c": 5.253, "beta": 119.66}, "sites": [["Si", "2a", 0.1746, 0, 0.1754], ["P", "2a", 0.4921, 0.4924, 0.1643], ["N", "2a", 0.1667, 0.3537, 0.0698], ["N", "2a", 0.273, 0.9318, 0.5176], ["N", "2a", 0.4145, 0.8385, 0.0685]], "relaxed_in": "r²SCAN", "starting_structure": "a calculated one from the Materials Project"}, "values": {"net_doping_per_cm3": [1e+18, 1e+19, 1e+20, 1e+21], "seebeck_coefficient_microvolt_per_K": {"300 K": [660, 462, 270, 112], "600 K": [755, 557, 360, 172], "900 K": [798, 599, 401, 206]}, "seebeck_coefficient_with_scattering_by_density_of_states_microvolt_per_K": {"300 K": [588, 391, 202, 78], "600 K": [702, 504, 309, 142], "900 K": [759, 560, 364, 178]}, "seebeck_coefficient_by_axis_microvolt_per_K": {"best conducting": {"300 K": [668, 470, 278, 116], "600 K": [758, 560, 362, 172], "900 K": [796, 598, 400, 204]}, "second": {"300 K": [638, 440, 247, 88], "600 K": [730, 532, 335, 153], "900 K": [780, 582, 384, 194]}, "third": {"300 K": [664, 467, 277, 132], "600 K": [779, 581, 384, 197], "900 K": [825, 626, 428, 233]}}, "conductivity_over_relaxation_time_1e18_per_ohm_m_s": {"300 K": [0.016, 0.16, 1.6, 14], "600 K": [0.014, 0.14, 1.4, 14], "900 K": [0.014, 0.14, 1.3, 13]}, "conductivity_over_relaxation_time_by_axis_1e18_per_ohm_m_s": {"best conducting": {"300 K": [0.03, 0.3, 3.0, 29], "600 K": [0.029, 0.29, 2.8, 28], "900 K": [0.027, 0.27, 2.7, 26]}, "second": {"300 K": [0.012, 0.12, 1.2, 8.8], "600 K": [0.0092, 0.091, 0.9, 7.8], "900 K": [0.0077, 0.077, 0.76, 7.0]}, "third": {"300 K": [0.0056, 0.056, 0.55, 5.5], "600 K": [0.0058, 0.058, 0.58, 6.0], "900 K": [0.0061, 0.061, 0.61, 6.3]}}, "fermi_level_below_the_valence_band_top_eV": {"300 K": [-0.13, -0.07, -0.01, 0.09], "600 K": [-0.32, -0.2, -0.08, 0.06], "900 K": [-0.53, -0.36, -0.18, 0.03]}, "conductivity_mass_in_electron_masses": {"300 K": [1.8, 1.8, 1.8, 1.9], "600 K": [1.9, 1.9, 2.0, 2.0], "900 K": [2.1, 2.1, 2.1, 2.2]}, "seebeck_mass_in_electron_masses": {"300 K": [3.6, 3.6, 3.7, 4.1], "600 K": [3.8, 3.8, 3.8, 3.7], "900 K": [3.5, 3.5, 3.5, 3.4]}, "highest_power_factor_over_relaxation_time_1e10_W_per_m_K2_s": {"300 K": 18, "600 K": 41, "900 K": 56}, "doping_at_that_power_factor_per_cm3": {"300 K": 8e+20, "600 K": 1e+21, "900 K": 1e+21}, "seebeck_coefficient_at_that_power_factor_microvolt_per_K": {"300 K": 124, "600 K": 172, "900 K": 206}, "gap_of_these_bands_eV": 5.78}, "ground_state": {"method": "r²SCAN", "program": "dft", "energy_above_hull_meV_per_atom": 10, "magnetic_order": "none"}, "notes_on_the_results": {"notes": ["The bands are r²SCAN's, corrected by a fit to HSE06's own levels at 69 k-points. Near the edges the fit misses a point that is left out of it by about 1 meV, on average.", "The bands have a gap of 5.78 eV, against a gap of 4.91 eV in r²SCAN with spin–orbit coupling.", "Within 0.3 eV of their top, the valence bands have maxima at a point near k = (0, 0.32, 0) (2 valleys). Here k is in the reciprocal axes of the conventional cell. Valleys with a barrier of under 15 meV between them count as one.", "The highest power factor is sought among the dopings of 10¹⁷ to 10²¹ per cm³ that give the coefficient the carriers' own sign, and leave the Fermi level within 0.5 eV of the gap. At 600 and 900 K it is still rising at one of those limits."]}, "run_times": {"this_property": ["r²SCAN+SOC single point with band energies, 6 runs (10 atoms, 96 k-points): from 9 s (bands at 21 k-points) to 22 s (bands at 150 k-points) on 16 vCPUs (AMD EPYC), summing to 1.7 min.", "Gaussian-process model of a hybrid's correction to the bands, 3 runs: 4 to 5 s each on 4 vCPUs (Intel Xeon), summing to 13 s.", "HSE06+SOC single point with band energies, 2 runs (10 atoms, 48 k-points, light settings): 44 s (bands at 20 k-points) and 51 s (bands at 28 k-points) on 16 vCPUs (AMD EPYC).", "BoltzTraP2, band interpolation and Boltzmann transport (10 atoms, 14 bands, 620 irreducible k-points): 11 s on 4 vCPUs (Intel Xeon).", "BoltzTraP2, band interpolation and search for valleys (10 atoms, 14 bands, 620 irreducible k-points): 7 s on 4 vCPUs (Intel Xeon).", "Together these used 55 vCPU-minutes."]}}